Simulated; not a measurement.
{"formula": "YbMn2Ge2", "space_group": "I4/mmm", "property": "altermagnetism and spin splitting", "method": {"name": "r²SCAN", "program": "dft", "known_error": "Its classing of a given order agreed with a second analysis for all 137 antiferromagnets in our tests, so it is as sure as the calculated order and structure."}, "notes": ["In the calculated order, spins are opposed in all of the Mn–Mn pairs at 2.90 Å and in none at 4.11 Å. The real crystal's pattern can be another.", "The values leave out spin–orbit coupling.", "The remaining notes are on the crystal's structure and ground state.", "r²SCAN binds trivalent Yb too weakly, by about 0.6 eV for each Yb atom beyond its usual error, and divalent YbCl₂ by 0.4, in our tests against measurement. It also puts Yb's filled 4f levels too high, which narrows the gap of a compound of divalent Yb or closes it.", "r²SCAN can give a metal moments that are too large, or that the real one lacks, and can choose the wrong order.", "r²SCAN's large moments on Mn made several metals' volumes over 5% too large in our tests."], "caution": "The crystal's structure or ground state is in some doubt; see the notes after the results.", "values": {"is_altermagnet": false, "largest_spin_moment_within_a_sphere_μB": 3.57}, "measured": ["Measured: ordered moment 3.03 μB (for Mn, at 10 K, by neutron diffraction, on a powder)."], "structure": {"cell": {"a": 4.108, "c": 10.792}, "sites": [["Yb", "2a", 0, 0, 0], ["Mn", "4d", 0, 0.5, 0.25], ["Ge", "4e", 0, 0, 0.3841]], "relaxed_in": "r²SCAN", "starting_structure": "a calculated one from the Materials Project"}, "ground_state": {"method": "r²SCAN", "program": "dft", "energy_above_hull_meV_per_atom": 0, "magnetic_order": "antiferromagnetic"}, "notes_on_the_results": {"notes": ["It isn't an altermagnet, since an inversion takes one spin's atoms to the other's, which makes the two spins' bands the same at every k-point. None of the orders that were searched is one.", "The remaining notes are on the crystal's structure and ground state.", "Spin–orbit coupling takes the ground state's density of states at the Fermi level from 0.48 to 1.15 per eV per atom. So large a change may come from a sharp peak, and is then unreliable."]}}